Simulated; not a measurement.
{"formula": "IrAu2Zn8", "space_group": "Immm", "property": "Mössbauer parameters", "of": {"nucleus": "193Ir"}, "method": {"name": "r²SCAN", "program": "dft", "known_error": "These runs use's own PAW data, which differ from the ground state's."}, "notes": ["Spin–orbit coupling is left out, which can move the gradients at and beside Ir and Au. In our tests it moved some heavy elements' by next to nothing, and Bi's in Bi₂Se₃ by over half."], "structure": {"cell": {"a": 4.012, "b": 7.328, "c": 11.335}, "sites": [["Ir", "2a", 0, 0, 0], ["Au", "4i", 0, 0, 0.3188], ["Zn", "4h", 0, 0.2375, 0.5], ["Zn", "4j", 0.5, 0, 0.1564], ["Zn", "8l", 0, 0.2672, 0.1515]], "relaxed_in": "r²SCAN", "starting_structure": "a calculated one from the Alexandria database"}, "values": {"sites": {"Ir": {"isomer_shift_mm_per_s": -0.6, "quadrupole_splitting_mm_per_s": -1.07, "Vzz_1e21_V_per_m2": -6.64, "asymmetry": 0.52, "Vzz_axis": "along b"}}}, "ground_state": {"method": "r²SCAN", "program": "dft", "energy_above_hull_meV_per_atom": 5, "magnetic_order": "none"}, "notes_on_the_results": {"notes": ["The parameters are for atoms at rest. Velocities are for the γ ray of 73 keV. The splitting has the sign of eQVzz, for the ground level's tabulated quadrupole moment Q of +751 mb (Stone, IAEA, INDC(NDS)-0833, 2021).", "At Ir, a coarser mesh of k-points changes the quadrupole splitting by 0.13 mm/s.", "By Löwdin's projections in the DFT code, Ir's d orbitals hold 8.64 electrons, and dxy + dx²−y² − (dxz + dyz)/2 − dz² is +0.07, with z along the axis of Vzz. These counts move charge from anions to cations, so they compare only between sites with like neighbours, and to about 0.03 electron. A positive imbalance makes Vzz more positive, but uneven p orbitals, which aren't counted, often outweigh it.", "The isomer shift is against Ir metal, from the density at the nucleus by a straight line that is fitted to the measured shifts of 7 sites. So few sites make the known error itself unsure, and five of them are complex ions, which we calculated in salts of our own choice."]}, "run_times": {"this_property": ["r²SCAN single point with electric field gradients (11 atoms, 1,152 k-points): 2.0 min on 4 vCPUs (Intel Xeon).", "r²SCAN single point with electric field gradients on a coarser k-mesh as a check (11 atoms, 540 k-points): 55 s on 4 vCPUs (Intel Xeon).", "r²SCAN single point (11 atoms, 540 k-points): 34 s on 4 vCPUs (AMD EPYC).", "Together these used 14 vCPU-minutes."]}}